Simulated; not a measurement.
{"formula": "Ca8Pd2In", "space_group": "C2/m", "property": "plasma frequency and Fermi velocity", "method": {"name": "r²SCAN", "program": "The DFT code and BoltzTraP2 26.3.1", "known_error": "In our tests on 28 metals, its plasma frequencies missed the measured ones by 13% in the median and were mostly too high, most of all in the magnets Fe and FeSn, at 1.7 and 2.6 times the measured."}, "notes": ["BoltzTraP2 interpolated the bands from 3546 irreducible k-points. The sums over the Fermi surface are at 300 K, without spin–orbit coupling. The plasma frequency is Drude's, unscreened. All electrons are taken to have one mean free path λ, which isn't calculated. Correlations that make electrons heavier are left out."], "values": {"plasma_frequency_eV": 2.5, "rms_fermi_velocity_1e5_m_per_s": 3.68, "resistivity_times_mean_free_path_1e-16_ohm_m2": 30.7, "lowest_plasma_frequency_eV": 2.35, "highest_plasma_frequency_eV": 2.73, "resistivity_times_mean_free_path_along_best_axis_1e-16_ohm_m2": 26.6, "resistivity_times_mean_free_path_along_worst_axis_1e-16_ohm_m2": 33.6}, "structure": {"cell": {"a": 9.222, "b": 13.594, "c": 5.703, "beta": 104.02}, "sites": [["Ca", "4g", 0, 0.2435, 0], ["Ca", "4i", 0.3761, 0, 0.1955], ["Ca", "8j", 0.1938, 0.1314, 0.5798], ["Pd", "4h", 0, 0.3165, 0.5], ["In", "2a", 0, 0, 0]], "relaxed_in": "r²SCAN", "starting_structure": "a calculated one from the Alexandria database"}, "ground_state": {"method": "r²SCAN", "program": "dft", "energy_above_hull_meV_per_atom": 64, "magnetic_order": "none"}, "notes_on_the_results": {"notes": ["The plasma frequency is 2.73 eV at 15° from a, 2.41 at 15° from the normal to the ab plane and 2.35 along b, with a root mean square of 2.50. On their own k-mesh, these sums have 0.56 states per eV and atom at the Fermi level.", "The resistivity times λ is 26.6 × 10⁻¹⁶ Ω m² at 19° from a, 32.9 at 19° from the normal to the ab plane and 33.6 along b, with a harmonic mean of 30.7."]}, "run_times": {"this_property": ["r²SCAN single point with band energies, 11 runs (11 atoms, 144 k-points): from 7 s (bands at 69 k-points) to 98 s (bands at 1,182 k-points) on 16 vCPUs, summing to 5.1 min.", "BoltzTraP2, band interpolation and Boltzmann transport, 4 runs (11 atoms, 7 bands): from 3 s (69 irreducible k-points) to 9 s (1,373 irreducible k-points) on 4 vCPUs (Intel Xeon), summing to 18 s.", "BoltzTraP2, band interpolation and Boltzmann transport (11 atoms, 7 bands, 3,546 irreducible k-points): 28 s on 32 vCPUs (AMD EPYC).", "Together these used 98 vCPU-minutes."]}}